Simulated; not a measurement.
{"formula": "Ca4MnN4", "space_group": "Pnma", "property": "band gap", "method": {"name": "HSE06, without phonons or spin–orbit coupling", "program": "dft", "known_error": "In our tests on 44 magnetic insulators of 3d metals, HSE06 missed the measured gap, mostly an edge of absorption, by 0.7 eV on average, and was usually too wide."}, "notes": ["Whether the gap is direct is judged in the zone of the magnetic cell, which is twice as large as the crystal's primitive cell and folds its bands.", "The remaining notes are on the crystal's structure and ground state.", "r²SCAN can choose the wrong magnetic order, or give one to a crystal that really has none."], "values": {"band_gap_eV": 2.01, "gap_type": "direct", "least_direct_gap_eV": 2.01, "sizes_of_the_largest_moments_within_atomic_spheres_μB": {"Mn": 0.85}}, "structure": {"cell": {"a": 11.037, "b": 4.892, "c": 10.844}, "sites": [["Ca", "4c", 0.0599, 0.25, 0.1122], ["Ca", "4c", 0.2309, 0.25, 0.4748], ["Ca", "4c", 0.3696, 0.25, 0.1573], ["Ca", "4c", 0.4029, 0.25, 0.8162], ["Mn", "4c", 0.1309, 0.25, 0.8504], ["N", "4c", 0.0751, 0.25, 0.3309], ["N", "4c", 0.1762, 0.25, 0.7029], ["N", "4c", 0.2369, 0.25, 0.9746], ["N", "4c", 0.4865, 0.25, 0.6053]], "relaxed_in": "r²SCAN", "starting_structure": "a calculated one from the Materials Project"}, "ground_state": {"method": "r²SCAN", "program": "dft", "energy_above_hull_meV_per_atom": 66, "band_gap_eV": 0.69, "magnetic_order": "antiferromagnetic"}, "run_times": {"this_property": ["HSE06 single point with band energies (72 atoms, 4 k-points, bands at 1 k-point, spin-polarised): 54 s on 32 vCPUs (AMD EPYC)."]}}